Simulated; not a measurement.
{"title": "HF breaking the last Ge–Si back bond of (*Si)GeF₃, on Si(100)-(2×1), with one F on each dimer atom (after 2 F₂)", "sort": "cleavage of the last back bond", "process": "chemical etching, by neutral molecules or atoms in a vacuum, with no ions, light or solvent", "equation": "(*Si)GeF₃ + HF(g) → *SiH + GeF₄(g)", "notation": "A star marks an atom that is bound to the rest of the solid, a dot a dangling bond, and (g) one molecule or atom in the gas.", "surface": "Si(100)-(2×1), with one F on each dimer atom. Ge took the place of the reacting Si atom. The surface had already been through (*Si)₂(*SiF)GeF + F₂(g) → (*Si)₂GeF₂ + *SiF₂. Then came (*Si)₂GeF₂ + F₂(g) → (*Si)GeF₃ + *SiF. Each earlier step gave the lowest such product that a search found, whatever its barrier. A freer search of one of those steps ended with another bond broken, and the search for this step didn't start from that form, whatever its energy.", "molecules": ["HF, hydrogen fluoride"], "series": [{"series": "A molecule breaks one of a surface atom's bonds (the proton's relay: none; the surface: Si(100)-(2×1), with one F on each dimer atom; the site: 1; the bond: to *Si (a back bond); the atom's end groups: F₃; the atom's bonds to the solid: 1; the earlier steps: 2 × F₂; the reacting element: Ge)", "what_changes": "the etchant", "here": "HF"}, {"series": "A molecule breaks one of a surface atom's bonds (the etchant: HF; the proton's relay: none; the surface: Si(100)-(2×1), with one F on each dimer atom; the site: 1; the bond: to *Si (a back bond); the atom's end groups: F₃; the atom's bonds to the solid: 1; the earlier steps: 2 × F₂)", "what_changes": "the reacting element", "here": "Ge"}, {"series": "A molecule breaks one of a surface atom's bonds (the etchant: HF; the proton's relay: none; the surface: Si(100)-(2×1), with one F on each dimer atom; the site: 1; the atom's end groups at first: F; the reacting element: Ge; the kind of bond: one to the solid; the earlier steps' gas: F₂)", "what_changes": "the number of earlier steps on that atom, and where an atom has unlike bonds the one that breaks", "here": "2, (*Si)GeF₃, bond to *Si (a back bond)"}, {"series": "A molecule breaks one of a surface atom's bonds (the etchant: HX; the proton's relay: none; the surface: Si(100)-(2×1), with one X on each dimer atom; the site: 1; the bond: to *Si (a back bond); the atom's end groups: X₃; the atom's bonds to the solid: 1; the earlier steps: 2 × X₂; the reacting element: Ge)", "what_changes": "the halogen X", "here": "F"}], "method": {"slab": "The slab was cut from the bulk crystal, with 7 atomic layers and an H-capped back. The lowest 2 layers and their H are held. For this record DFT relaxed all but the 32 held atoms of the slab's 84 (GeSi₅₅H₁₆F₁₂), in a periodic cell of 10.87 by 10.87 Å at 90° (1.18 nm²) that is 25 Å high.", "dft": "Plane-wave PAW DFT, with a cutoff of 570 eV (around which the plane waves fade out), a 2×2 mesh of k-points shifted from Γ by 0.5 and 0.5 of a step, Gaussian smearing of 0.01 eV and a dipole correction. Each gas is one molecule in a box, at the same cutoff. Structures were converged on r²SCAN+rVV10's own forces, to 0.03 eV/Å unless a doubt says otherwise, by our optimiser, in which a learned potential only chooses the next point. Each energy is then a single point with a search for lower electronic states, magnetic ones included. The values in HSE06-D3(BJ), rev-vdW-DF2, RPBE and ωB97M-V are such single points on r²SCAN+rVV10's structures, and not those methods' own minima or saddles. RPBE has no dispersion term, so can put a state that dispersion binds, as it does a large adsorbed molecule, far too high.", "search": "Paths were searched with the potential PET-MAD (PET-MAD-S 1.6, learned from r²SCAN without spin), with D3(BJ) added. From 1 choice of reacting atoms it relaxed 101 poses with the bonds half made, tried to climb from 7 of them to saddles, and drove the bonds from 10 other starts, and found 13 paths, repeats included. 4 of the lowest paths were then tried in DFT. The record gives one that runs downhill from the gas if there is one, and otherwise the lowest, preferring those without side reactions. Each saddle has a negative curvature in DFT, and was followed down on both sides. A lower path, or another reaction altogether, may exist. Any barrier between the gas and the path's start wasn't searched for in DFT. Beside those counts, a second search from 22 new starts, with another learned potential, offered DFT two further paths. The lowest product was also sought by a second search, from new starts.", "clusters": "A value “on a cluster” is the slab's in ωB97M-V, plus the named method's less ωB97M-V's on H10F4GeSi4, which is cut from each structure around the reacting atoms, with H on its 9 cut bonds. A gas is its own cluster. Those runs are the DFT code's, all-electron and scalar-relativistic, with the functionals in x2c-TZVPPall with added diffuse functions, and with no counterpoise correction. CCSD(T) is on restricted Hartree–Fock orbitals, with a frozen core and frozen natural orbitals, in x2c-TZVPPall, and MP2 adds the step to x2c-QZVPPall with diffuse functions, without extrapolating. Whatever the cluster leaves out, such as most of a molecule's binding by dispersion, stays the hybrid's. As a test of the cut, the change from r²SCAN+rVV10 to ωB97M-V in the barrier differs by 0.02 eV between cluster and slab, or 1% of that value.", "zero_point_terms": "They are harmonic, from the vibrations of 10 atoms at and around the reacting bonds, with all the others held.", "warnings": "The optimiser's points go through the program's interface for dynamics, which can warn of a trajectory's energy whenever the search jumps to an unrelated structure. A real change of electronic state at a given structure shows against its single point, and is then listed as a doubt."}, "known_errors": ["Where 17 saddles from the same search were set against experiments, mostly for small molecules on silicon and metals, r²SCAN+rVV10's energy from the gas was off by 0.38 eV on average (70% of their mean size), and too low in 16. Against seven measured activation energies of eliminations from silanes, halodisilanes and germanes in the gas, r²SCAN+rVV10 with zero-point terms was off by 0.18 eV on average (8%), and missed our mark on the changes between like reactions (0.28 eV off, or about 100% of their mean size). On those molecules ωB97M-V (7%) and CCSD(T) (5%) met our marks. The highest step of one atom's removal didn't predict the measured activation energies of eight whole etches of Si and SiO₂, and missed our mark. Three of those, all by halogens or their atoms, had a stage for which no path to a stable product was found, and the other five were off by 0.8 eV on average (about 80%).", "In a random 44 steps with a whole barrier, a harder search from another seed moved that by a mean 0.04 eV (3%), and lowered no highest saddle by over 0.05 eV, but in two it found only a barrier 0.3 or 0.5 eV (5 or 48%) higher. Of eight with a partial or stray path, it lowered one by 1.05 eV (75% of those barriers' mean). Of 11 with no barrier, it gave a saddle in one. ", "Energies are electronic ones, extrapolated to no smearing, with no zero-point, thermal or entropy terms and no spin–orbit coupling. They hold for this slab and coverage, and the slab's size wasn't varied for this case.", "A surface that earlier steps prepared may not be in its lowest form. ", "The earlier steps leave the group in a pit, where its neighbours' new atoms can press on it, and its leaving relieves that strain. "], "reacting_bonds": {"mechanism_searched": "The reacting Ge atom gains F, and the Si atom from which it parts gains H.", "site_and_mechanism": "directly", "bonds_to_form": ["Ge49–F85", "Si41–H86"], "bonds_to_break": ["F85–H86", "Ge49–Si41"]}, "outcome": "One saddle was found on the path.", "values": [{"quantity": "barrier", "definition": "The energy of the saddle less that of the adsorbed complex. The path itself starts 0.14 eV above the latter, and no barrier between those two was calculated.", "eV": {"r²SCAN+rVV10": 2.07, "CCSD(T) on a cluster": 2.46, "HSE06-D3(BJ)": 2.23, "rev-vdW-DF2": 2.01, "RPBE": 1.99, "ωB97M-V": 2.38}, "agreement": "The slab's 4 methods with dispersion span 0.37 eV, or 18% of r²SCAN+rVV10's value.", "zero_point_term_to_add_eV": {"r²SCAN+rVV10": -0.15}}, {"quantity": "saddle's energy from the gas", "definition": "The energy of the saddle less that of the reactants apart. It's negative where the saddle lies below the gas's level.", "eV": {"r²SCAN+rVV10": 1.64, "CCSD(T) on a cluster": 2.12, "HSE06-D3(BJ)": 1.94, "rev-vdW-DF2": 1.69, "RPBE": 2.04, "ωB97M-V": 2.0}, "agreement": "The slab's 4 methods with dispersion agree on the sign, and span 0.36 eV, or 22% of r²SCAN+rVV10's value. RPBE, without dispersion, has the same sign as r²SCAN+rVV10.", "zero_point_term_to_add_eV": {"r²SCAN+rVV10": -0.08}}, {"quantity": "reverse barrier", "definition": "The energy of the saddle less that of the path's end.", "eV": {"r²SCAN+rVV10": 2.05, "CCSD(T) on a cluster": 2.56, "HSE06-D3(BJ)": 2.26, "rev-vdW-DF2": 1.94, "RPBE": 2.42, "ωB97M-V": 2.37}, "agreement": "The slab's 4 methods with dispersion span 0.43 eV, or 21% of r²SCAN+rVV10's value.", "zero_point_term_to_add_eV": {"r²SCAN+rVV10": -0.11}}, {"quantity": "largest rise", "definition": "Each method's own largest rise from one state to a later one, between the reactants and the products, among the states that it calculated. In r²SCAN+rVV10 it's from the adsorbed complex to the saddle.", "eV": {"r²SCAN+rVV10": 2.07, "CCSD(T) on a cluster": 2.46, "HSE06-D3(BJ)": 2.23, "rev-vdW-DF2": 2.01, "RPBE": 2.04, "ωB97M-V": 2.38}, "agreement": "The slab's 4 methods with dispersion span 0.37 eV, or 18% of r²SCAN+rVV10's value.", "zero_point_term_to_add_eV": {"r²SCAN+rVV10": -0.15}}, {"quantity": "adsorption energy", "definition": "The energy of the adsorbed complex less that of the reactants apart. It's negative where the gas binds, before it reacts. Only places near the reacting sites were searched.", "eV": {"r²SCAN+rVV10": -0.43, "CCSD(T) on a cluster": -0.34, "HSE06-D3(BJ)": -0.29, "rev-vdW-DF2": -0.32, "RPBE": 0.05, "ωB97M-V": -0.37}, "agreement": "The slab's 4 methods with dispersion agree on the sign, and span 0.14 eV, or 33% of r²SCAN+rVV10's value. RPBE, without dispersion, has the opposite sign to r²SCAN+rVV10.", "zero_point_term_to_add_eV": {"r²SCAN+rVV10": 0.08}}, {"quantity": "reaction energy", "definition": "The energy of the products apart less that of the reactants apart. It's negative where the step releases energy. The surface after was relaxed from this path's end, and may not be in its lowest form.", "eV": {"r²SCAN+rVV10": 0.11, "CCSD(T) on a cluster": 0.05, "HSE06-D3(BJ)": 0.09, "rev-vdW-DF2": 0.09, "RPBE": -0.73, "ωB97M-V": 0.14}, "agreement": "The slab's 4 methods with dispersion agree on the sign, and span 0.05 eV, or 45% of r²SCAN+rVV10's value. RPBE, without dispersion, has the opposite sign to r²SCAN+rVV10.", "zero_point_term_to_add_eV": {"r²SCAN+rVV10": 0.0}}, {"quantity": "reaction energy before anything leaves", "definition": "The energy of the path's end less that of the reactants apart.", "eV": {"r²SCAN+rVV10": -0.41, "CCSD(T) on a cluster": -0.44, "HSE06-D3(BJ)": -0.32, "rev-vdW-DF2": -0.25, "RPBE": -0.38, "ωB97M-V": -0.37}, "agreement": "The slab's 4 methods with dispersion agree on the sign, and span 0.16 eV, or 39% of r²SCAN+rVV10's value. RPBE, without dispersion, has the same sign as r²SCAN+rVV10.", "zero_point_term_to_add_eV": {"r²SCAN+rVV10": 0.03}}, {"quantity": "desorption energy of what leaves", "definition": "The energy of the products apart less that of the path's end. It includes the surface's relaxation afterwards, and no barrier to it was searched for.", "eV": {"r²SCAN+rVV10": 0.53, "CCSD(T) on a cluster": 0.49, "HSE06-D3(BJ)": 0.41, "rev-vdW-DF2": 0.34, "RPBE": -0.35, "ωB97M-V": 0.5}, "agreement": "The slab's 4 methods with dispersion agree on the sign, and span 0.19 eV, or 36% of r²SCAN+rVV10's value. RPBE, without dispersion, has the opposite sign to r²SCAN+rVV10.", "zero_point_term_to_add_eV": {"r²SCAN+rVV10": -0.03}}], "rate_constants": {"about": "log₁₀ of rates in s⁻¹ over one saddle at one site, by harmonic transition-state theory. Each takes its method's energies, and r²SCAN+rVV10's quantum vibrations of the atoms that the zero-point terms cover, with those under 50 cm⁻¹ raised to that. The spread is that of the methods with dispersion. It isn't the whole error, since tunnelling, other paths, anharmonic motion and the other atoms' entropy are left out. None is given where a barrier is too low for the theory, or from a molecule that the method binds by under 3kT. They haven't been checked against measurements, and aren't rates of growth or etching.", "tables": [{"of": "From the gas over the saddle. It's for a free site and an ideal gas at 1 Torr, and holds while adsorbed molecules mostly desorb again. None is given where they would mostly fill the site.", "rates": [{"celsius": 25, "log10_per_second": {"r²SCAN+rVV10": -23.5, "CCSD(T) on a cluster": -31.7, "HSE06-D3(BJ)": -28.7, "rev-vdW-DF2": -24.4, "RPBE": -30.2, "ωB97M-V": -29.7}, "spread_in_decades": 8.2}, {"celsius": 250, "log10_per_second": {"r²SCAN+rVV10": -12.3, "CCSD(T) on a cluster": -16.9, "HSE06-D3(BJ)": -15.2, "rev-vdW-DF2": -12.7, "RPBE": -16.1, "ωB97M-V": -15.8}, "spread_in_decades": 4.6}, {"celsius": 600, "log10_per_second": {"r²SCAN+rVV10": -6.2, "CCSD(T) on a cluster": -8.9, "HSE06-D3(BJ)": -7.9, "rev-vdW-DF2": -6.4, "RPBE": -8.4, "ωB97M-V": -8.3}, "spread_in_decades": 2.7}]}, {"of": "From the adsorbed complex over the saddle. The molecule can desorb instead, so this doesn't rank gases by how readily they react.", "rates": [{"celsius": 25, "log10_per_second": {"r²SCAN+rVV10": -20.1, "CCSD(T) on a cluster": -26.7, "HSE06-D3(BJ)": -22.8, "rev-vdW-DF2": -19.0, "RPBE": null, "ωB97M-V": -25.3}, "spread_in_decades": 7.7}, {"celsius": 250, "log10_per_second": {"r²SCAN+rVV10": -6.1, "CCSD(T) on a cluster": -9.9, "HSE06-D3(BJ)": -7.6, "rev-vdW-DF2": -5.5, "RPBE": null, "ωB97M-V": -9.0}, "spread_in_decades": 4.4}, {"celsius": 600, "log10_per_second": {"r²SCAN+rVV10": 1.4, "CCSD(T) on a cluster": -0.9, "HSE06-D3(BJ)": null, "rev-vdW-DF2": 1.7, "RPBE": null, "ωB97M-V": -0.4}}]}, {"of": "Backwards from the path's end over the saddle. The molecule can desorb instead, so this doesn't rank gases by how readily they react.", "rates": [{"celsius": 25, "log10_per_second": {"r²SCAN+rVV10": -20.8, "CCSD(T) on a cluster": -29.4, "HSE06-D3(BJ)": -24.3, "rev-vdW-DF2": -18.9, "RPBE": null, "ωB97M-V": -26.1}, "spread_in_decades": 10.5}, {"celsius": 250, "log10_per_second": {"r²SCAN+rVV10": -6.5, "CCSD(T) on a cluster": -11.4, "HSE06-D3(BJ)": -8.5, "rev-vdW-DF2": -5.4, "RPBE": null, "ωB97M-V": -9.5}, "spread_in_decades": 6.0}, {"celsius": 600, "log10_per_second": {"r²SCAN+rVV10": 1.1, "CCSD(T) on a cluster": -1.8, "HSE06-D3(BJ)": -0.1, "rev-vdW-DF2": 1.8, "RPBE": null, "ωB97M-V": -0.7}, "spread_in_decades": 3.6}]}]}, "notes": ["A separate search over sites and conformers found no product of this equation alone that lies more than 0.05 eV below this path's."], "states": {"about": "All of these are r²SCAN+rVV10's, unless a key names another method. An atom's number is its place in the cell, and a bonded neighbour is any atom within about 1.3 times the sum of the covalent radii, which at a saddle can be a mere contact. Energies count from the surface before the step, with any arriving gas far away. An imaginary wavenumber is from DFT's curvature along a direction that the optimiser's model gave, so its size is a lower limit. Stiff vibrations are the harmonic ones above 1300 cm⁻¹, of the atoms around the reacting bonds alone. Bader's charges are left out where their basins were doubtful, and on a slab with covalent bonds between like atoms, where their signs can mislead. Löwdin's are on another scale, and are too positive by the electrons that their orbitals miss, as their mean shows. A slab's gap and edges are those of the whole thin slab at its k-points, surface states and underside included, so they aren't the material's own. Those points omit Γ, so they can overstate even the slab's gap, and serve only to compare states. Where a molecule has no bound empty level, its LUMO is a state of its box. The dipole is the whole cell's, and is positive where its positive end is on top.", "in_order": [{"state": "the surface before the step", "is": "a minimum", "lengths_Å": {"Ge49–Si41": 2.38}, "bonded_neighbours_Å": {"Si41": "Si50 2.35, Si34 2.36, Si37 2.36, Ge49 2.38", "Ge49": "F81 1.70, F73 1.74, F83 1.75, Si41 2.38"}, "loewdin_charges_e": {"Si41": -0.04, "Ge49": 1.48, "mean of all atoms": 0.04}, "gap_eV": {"r²SCAN+rVV10": 1.61, "HSE06-D3(BJ)": 2.08}, "band_edges_from_the_vacuum_eV": {"r²SCAN+rVV10": {"highest_filled": -7.07, "lowest_empty": -5.46}, "HSE06-D3(BJ)": {"highest_filled": -7.46, "lowest_empty": -5.39}}, "dipole_e_Å": -1.22}, {"state": "the arriving gas", "is": "a molecule of HF", "lengths_Å": {"F85–H86": 0.92}, "stiff_vibrations_per_cm": [4095], "bonded_neighbours_Å": {"F85": "H86 0.92", "H86": "F85 0.92"}, "loewdin_charges_e": {"F85": -0.46, "H86": 0.53, "mean of all atoms": 0.04}, "homo_lumo_gap_eV": {"r²SCAN+rVV10": 9.73, "HSE06-D3(BJ)": 10.74}}, {"state": "the adsorbed complex", "is": "a minimum off the path, the lowest that was found with the gas whole, which may lie at another site", "energy_eV": -0.43, "lengths_Å": {"F85–H86": 0.94, "H86–F81": 1.67, "F85–Si53": 2.82}, "stiff_vibrations_per_cm": [3676], "bonded_neighbours_Å": {"Si53": "F77 1.59, Si45 2.34, Si44 2.37, Si50 2.43", "F81": "Ge49 1.74", "F85": "H86 0.94", "H86": "F85 0.94"}, "loewdin_charges_e": {"Si53": 0.74, "F81": -0.44, "F85": -0.46, "H86": 0.49, "mean of all atoms": 0.04}, "gap_eV": {"r²SCAN+rVV10": 1.6, "HSE06-D3(BJ)": 2.06}, "dipole_e_Å": -1.14}, {"state": "the path's start", "is": "a minimum", "energy_eV": -0.29, "lengths_Å": {"Ge49–F85": 3.8, "Si41–H86": 4.63, "F85–H86": 0.95, "Ge49–Si41": 2.42}}, {"state": "the saddle", "is": "a saddle", "energy_eV": 1.64, "lengths_Å": {"Ge49–F85": 2.05, "Si41–H86": 1.77, "F85–H86": 1.28, "Ge49–Si41": 2.69}, "angles_deg": {"H86–F85–Ge49": 62, "Si41–Ge49–F85": 79, "F85–H86–Si41": 173, "Ge49–Si41–H86": 43}, "imaginary_wavenumber_per_cm": 1052, "bonded_neighbours_Å": {"Si41": "H86 1.77, Si50 2.37, Si34 2.37, Si37 2.38, Ge49 2.69", "Ge49": "F83 1.70, F73 1.71, F81 1.74, F85 2.05, H86 1.84, Si41 2.69", "F85": "Ge49 2.05", "H86": "Si41 1.77, Ge49 1.84"}, "loewdin_charges_e": {"Si41": -0.02, "Ge49": 1.7, "F85": -0.47, "H86": 0.21, "mean of all atoms": 0.04}, "gap_eV": {"r²SCAN+rVV10": 1.6, "HSE06-D3(BJ)": 2.06}, "dipole_e_Å": -1.23}, {"state": "the path's end", "is": "a minimum", "energy_eV": -0.41, "lengths_Å": {"Ge49–F85": 1.7, "Si41–H86": 1.47, "F85–H86": 4.0, "Ge49–Si41": 4.81}, "stiff_vibrations_per_cm": [2328], "bonded_neighbours_Å": {"Si41": "H86 1.47, Si50 2.33, Si37 2.34, Si34 2.35", "Ge49": "F83 1.68, F81 1.69, F73 1.70, F85 1.70", "F85": "Ge49 1.70", "H86": "Si41 1.47"}, "loewdin_charges_e": {"Si41": 0.09, "Ge49": 2.0, "F85": -0.46, "H86": -0.01, "mean of all atoms": 0.04}, "gap_eV": {"r²SCAN+rVV10": 1.63, "HSE06-D3(BJ)": 2.1}, "dipole_e_Å": -0.98}, {"state": "the surface after the step", "is": "a minimum", "lengths_Å": {"Si41–H86": 1.48}, "stiff_vibrations_per_cm": [2280], "bonded_neighbours_Å": {"Si41": "H86 1.48, Si50 2.33, Si37 2.34, Si34 2.35", "H86": "Si41 1.48"}, "loewdin_charges_e": {"Si41": 0.08, "H86": -0.01, "mean of all atoms": 0.04}, "gap_eV": {"r²SCAN+rVV10": 1.62, "HSE06-D3(BJ)": 2.08}, "band_edges_from_the_vacuum_eV": {"r²SCAN+rVV10": {"highest_filled": -6.74, "lowest_empty": -5.12}, "HSE06-D3(BJ)": {"highest_filled": -7.12, "lowest_empty": -5.04}}, "dipole_e_Å": -0.99}, {"state": "the leaving gas", "is": "a molecule of GeF₄", "lengths_Å": {"Ge49–F85": 1.69}, "bonded_neighbours_Å": {"Ge49": "F83 1.69, F73 1.69, F81 1.69, F85 1.69", "F85": "Ge49 1.69"}, "loewdin_charges_e": {"Ge49": 2.04, "F85": -0.45, "mean of all atoms": 0.05}, "homo_lumo_gap_eV": {"r²SCAN+rVV10": 8.29, "HSE06-D3(BJ)": 9.84}}]}, "structures": {"about": "Positions in Å of the reacting groups and the atoms that hold them, with the vacuum along +z. The minima and saddles are r²SCAN+rVV10's. The slab is periodic in its plane, so two bonded atoms may be printed a cell apart.", "the path's start": "Si34 2.73 8.19 12.48; Si37 5.36 5.40 12.39; Si41 4.24 6.95 13.80; Ge49 3.33 6.68 16.03; Si50 6.13 7.84 14.90; F73 2.92 8.32 16.37; F81 4.50 6.15 17.17; F83 1.92 5.93 16.76; F85 -0.16 5.22 15.68; H86 0.56 5.51 16.22", "the saddle": "Si34 2.73 8.25 12.41; Si37 5.34 5.41 12.38; Si41 4.21 6.98 13.75; Ge49 3.16 6.33 16.13; Si50 6.07 7.81 14.96; F73 3.03 7.89 16.81; F81 4.78 5.78 16.48; F83 2.28 5.24 17.09; F85 1.47 6.64 15.02; H86 2.60 6.71 14.43", "the path's end": "Si34 2.72 8.17 12.44; Si37 5.43 5.43 12.26; Si41 4.20 6.82 13.67; Ge49 1.18 5.98 17.31; Si50 5.96 7.69 14.93; F73 2.23 7.03 16.50; F81 2.02 4.60 17.78; F83 0.57 6.72 18.70; F85 -0.11 5.54 16.29; H86 3.50 5.93 14.60"}, "run_times": ["r²SCAN+rVV10 relaxation, with the learned potential PET-MAD choosing the steps, 17 runs (80 to 86 atoms): 28 to 189 s each on 16 vCPUs (AMD EPYC, Intel Xeon).", "r²SCAN+rVV10 single point, with a search for lower electronic states, 20 runs (80 to 86 atoms): 47 to 142 s each on 16 vCPUs (AMD EPYC, Intel Xeon).", "search for the lowest product with the learned potential PET-MAD and D3(BJ), 4 runs (82 to 86 atoms): 207 to 406 s each on 16 vCPUs (AMD EPYC).", "r²SCAN+rVV10 relaxation of a molecule in the DFT code, with the learned potential PET-MAD choosing the steps, 4 runs (2 to 5 atoms): 11 to 27 s each on 8 vCPUs (AMD EPYC, Intel Xeon).", "r²SCAN+rVV10 single point of a molecule in the DFT code, with a search for lower electronic states, 4 runs (2 to 5 atoms): 15 to 33 s each on 8 vCPUs (AMD EPYC, Intel Xeon).", "relaxations with the learned potential PET-MAD and D3(BJ) (84 atoms): 204 s on 8 vCPUs (AMD EPYC).", "search for the step's paths with the learned potential PET-MAD and D3(BJ) (86 atoms): 2,120 s on 16 vCPUs (AMD EPYC).", "starts for a second search with the learned potential PET-MAD and D3(BJ) (86 atoms): 347 s on 8 vCPUs (AMD EPYC).", "searches for saddles and their ends with a learned potential, and not DFT (86 atoms): 32 s on one shared H100.", "single points on a second search's paths with the learned potential PET-MAD and D3(BJ) (86 atoms): 109 s on 4 vCPUs (AMD EPYC).", "r²SCAN+rVV10 search for saddles and their ends in the DFT code, with the learned potential PET-MAD choosing the steps (86 atoms): 801 s on 16 vCPUs (AMD EPYC).", "first guesses at the step's saddles with the learned potential PET-MAD and D3(BJ) (86 atoms): 296 s on 16 vCPUs (AMD EPYC).", "relaxations with a learned potential, and not DFT (81 atoms): 11 s on one shared H100.", "checks of the proposed structures with the learned potential PET-MAD and D3(BJ) (86 atoms): 37 s on 8 vCPUs (AMD EPYC).", "rev-vdW-DF2 single point of a molecule in the DFT code, with a search for lower electronic states, 2 runs (2 to 5 atoms): 9 to 19 s each on 8 vCPUs (AMD EPYC, Intel Xeon).", "RPBE single point of a molecule in the DFT code, with a search for lower electronic states, 2 runs (2 to 5 atoms): 6 to 11 s each on 8 vCPUs (AMD EPYC).", "HSE06-D3(BJ) single point of a molecule in the DFT code, with a search for lower electronic states, 2 runs (2 to 5 atoms): 12 to 15 s each on 8 vCPUs (AMD EPYC).", "ωB97M-V single point of a molecule in the DFT code, with a search for lower electronic states, 2 runs (2 to 5 atoms): 30 to 44 s each on 8 vCPUs (AMD EPYC).", "rev-vdW-DF2 single point, with a search for lower electronic states (84 atoms): 56 s on 16 vCPUs (AMD EPYC).", "RPBE single point, with a search for lower electronic states (84 atoms): 50 s on 16 vCPUs (Intel Xeon).", "HSE06-D3(BJ) single point, with a search for lower electronic states (84 atoms): 19 s on one H100.", "ωB97M-V single point, with a search for lower electronic states (84 atoms): 37 s on one H200.", "rev-vdW-DF2 single points on 4 structures in the DFT code, with a search for lower electronic states (86 atoms): 327 s on 16 vCPUs (AMD EPYC).", "RPBE single points on 4 structures in the DFT code, with a search for lower electronic states (86 atoms): 151 s on 16 vCPUs (AMD EPYC).", "HSE06-D3(BJ) single points on 4 structures in the DFT code, with a search for lower electronic states (86 atoms): 54 s on one H200.", "ωB97M-V single points on 4 structures in the DFT code, with a search for lower electronic states (86 atoms): 152 s on one H200.", "r²SCAN+rVV10 force constants by finite differences in the DFT code, 5 runs (81 to 86 atoms): 298 to 840 s each on 16 vCPUs (AMD EPYC, Intel Xeon).", "r²SCAN+rVV10 force constants by finite differences in the DFT code, 2 runs (2 to 5 atoms): 25 to 125 s each on 8 vCPUs (AMD EPYC, Intel Xeon).", "single points of a molecule or a capped cluster in HSE06-D3(BJ), ωB97M-V, r²SCAN+rVV10, in a triple-zeta basis, in the DFT code, 7 runs (2 to 19 atoms): 3 to 29 s each on 8 vCPUs (AMD EPYC).", "CCSD(T) of a molecule or a capped cluster in a triple-zeta basis, with MP2 in a quadruple-zeta one, in the DFT code (17 atoms): 88 s on 16 vCPUs (AMD EPYC).", "CCSD(T) of a molecule or a capped cluster in a triple-zeta basis, with MP2 in a quadruple-zeta one, in the DFT code, 3 runs (2 to 14 atoms): 4 to 49 s each on 8 vCPUs (AMD EPYC).", "CCSD(T) of a molecule or a capped cluster in a triple-zeta basis, with MP2 in a quadruple-zeta one, in the DFT code, 3 runs (19 atoms): 42 to 88 s each on 32 vCPUs (AMD EPYC, Intel Xeon)."]}